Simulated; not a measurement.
{"material": "amorphous Si₈₈Al₁₂ oxynitride with 11% N", "family": "silicate glasses and oxynitrides", "design": {"base": "Si", "second": "Al", "second_percent": 12, "third": null, "third_percent": 0, "fourth": null, "fourth_percent": 0, "nitrogen": 11}, "nominal_atomic_percent": {"Al": 4.23, "N": 7.13, "O": 57.65, "Si": 31.0}, "method": "One cell of this glass, which learned potentials quenched from the melt and DFT then relaxed. One cell's values scatter about the glass's. Springs kept the hot anions from pairing. So fast a quench leaves more disorder than a real glass has, and the composition may really crystallise or unmix. VASP then calculated the cells in r²SCAN+rVV10 at one k-point, without spin. A cell counts as relaxed if no force is over 0.15 eV/Å. A learned potential proposes how the ions follow a strain or a field, and directions in which it slides are pinned. That can leave one cell's modulus a fifth too high. The moduli are Voigt's averages, an upper bound. Neighbours are counted within 1.32 times the cation's usual distance to its three nearest anions, and their means are over the cations. The mean bond length averages each kind of bond's median. The formation energy is from the elements' crystals and molecules, whose runs had their own cutoff and k-meshes, with no correction. The electrons' responses are plain r²SCAN's. The spectrum is of independent electrons on a finer mesh, with the empty bands raised by HSE06's shift. Tauc's line is fitted where α is 30,000 to 200,000 per cm, and no gap is given where it ends well below the cells' lowest transitions. The index is at 633 nm, from ε∞ in a finite field, with that spectrum's dispersion.", "check_against_measurements": {"summary": "Against measurements on dense films and bulk glasses of oxides and oxynitrides, this method's mean error, and its root-mean-square error in a change, were: density 1% low and 5% (45 cases); Young's modulus 18% low and 21% (29 cases); index 1% high and 3% (34 cases); dielectric constant κ 3% low and 37% (76 cases); Tauc gap 13% low and 23% (31 cases, and 1 with no value). Over amorphous materials of all sorts, they were 1% high and 2% for 50 bond lengths, and 1% high and 13% for 53 coordination numbers. No formation energy or thermal conductivity was compared.", "properties": {"density": {"bar": "met", "least_change_taken_as_resolved": "12%"}, "Young's modulus": {"bar": "missed, with an error in a change of 21% (23% among films), against a bar of 11% and 64% for predicting no change", "least_change_taken_as_resolved": "26%"}, "refractive index": {"bar": "missed, with an error in a change of 4.1% among films, against a bar of 3.5% and 19% for predicting no change", "least_change_taken_as_resolved": "7%"}, "dielectric constant κ": {"bar": "missed, with an error in a change of 37% (45% among films), against a bar of 15% and 90% for predicting no change", "least_change_taken_as_resolved": "57%"}, "Tauc gap": {"bar": "missed, with an error in a change of 23%, against a bar of 9% and 39% for predicting no change", "least_change_taken_as_resolved": "26%"}, "mean bond length": {"bar": "missed, with an error in a change of 2.7% among films, against a bar of 2% and 22% for predicting no change", "least_change_taken_as_resolved": "4%"}, "mean coordination number": {"bar": "missed, with an error in a change of 13% (15% among films), against a bar of 10% and 69% for predicting no change", "least_change_taken_as_resolved": "17%"}}}, "atoms_in_the_cell": {"Al": 5, "N": 7, "O": 59, "Si": 31}, "density_g_per_cm3": 2.389, "youngs_modulus_gpa": 91.851, "mean_coordination": 4.0, "mean_bond_length_angstrom": 1.651, "formation_energy_ev_per_atom": -2.746, "static_dielectric_constant": 4.65, "refractive_index": 1.539, "tauc_gap_ev": 6.444, "bulk_modulus_gpa": 57.705, "shear_modulus_gpa": 37.195, "electronic_dielectric_constant": 2.338, "hse06_gap_between_levels_at_gamma_ev": 4.534, "failures": [], "structure_from_the_learned_potential": {"cubic_cell_side_angstrom": 11.277, "positions_angstrom": {"Al": [[5.059, 3.765, 6.081], [9.702, 0.094, 1.0], [5.785, 10.962, 3.52], [0.705, 9.848, 2.22], [8.126, 2.236, 2.595]], "N": [[9.396, 0.981, 2.585], [9.623, 1.121, 10.71], [11.232, 10.392, 3.789], [1.389, 6.14, 5.444], [5.9, 8.678, 0.104], [4.083, 5.214, 5.531], [2.089, 8.73, 2.582]], "O": [[10.286, 8.418, 2.435], [7.539, 2.329, 9.288], [11.238, 10.588, 0.897], [8.641, 6.41, 4.049], [1.502, 5.979, 2.797], [0.548, 1.68, 3.564], [10.03, 9.97, 9.638], [8.437, 3.884, 3.02], [10.59, 7.93, 4.989], [2.732, 9.722, 7.958], [4.116, 7.628, 3.996], [8.713, 9.623, 4.175], [6.077, 0.122, 0.326], [1.834, 3.79, 4.293], [5.48, 7.055, 9.277], [3.097, 6.741, 0.949], [2.581, 9.24, 5.314], [6.912, 4.958, 9.828], [9.154, 3.859, 10.676], [2.951, 4.094, 1.018], [2.303, 1.571, 0.314], [2.527, 1.435, 5.342], [5.033, 2.219, 5.231], [0.818, 0.532, 9.629], [5.232, 9.688, 8.812], [6.395, 3.751, 7.172], [0.557, 7.314, 0.796], [7.516, 2.326, 0.717], [7.883, 6.04, 6.544], [6.232, 6.087, 4.471], [8.114, 1.819, 6.765], [5.14, 5.427, 0.23], [2.306, 4.888, 7.656], [4.364, 4.57, 9.195], [8.345, 10.112, 0.396], [8.548, 10.444, 6.64], [0.819, 8.246, 7.061], [10.499, 6.107, 6.883], [10.013, 0.988, 5.317], [10.714, 4.852, 3.947], [3.465, 0.371, 9.536], [3.846, 2.876, 7.232], [9.43, 7.834, 11.2], [9.681, 5.921, 1.732], [4.328, 0.274, 7.066], [10.138, 0.765, 8.002], [2.296, 2.756, 9.308], [8.784, 4.161, 8.069], [6.423, 1.388, 2.701], [4.143, 10.359, 3.537], [3.233, 7.302, 7.018], [9.116, 6.246, 9.072], [4.45, 5.314, 2.785], [3.032, 2.042, 2.77], [7.211, 8.271, 5.635], [6.515, 10.825, 5.067], [4.786, 2.363, 0.801], [7.655, 8.764, 9.372], [6.655, 9.956, 2.434]], "Si": [[0.179, 7.145, 6.079], [8.472, 4.898, 9.678], [2.785, 5.857, 6.415], [7.597, 2.93, 7.766], [3.267, 9.037, 3.829], [6.083, 1.504, 1.087], [1.985, 2.209, 4.002], [10.189, 9.088, 3.944], [10.267, 7.338, 1.2], [8.51, 2.327, 10.615], [3.169, 3.781, 8.447], [4.648, 6.116, 4.182], [3.997, 10.626, 8.386], [10.499, 0.262, 9.507], [1.021, 5.162, 4.091], [3.222, 2.518, 1.241], [9.104, 5.765, 7.501], [5.411, 5.584, 9.934], [7.503, 6.771, 5.135], [2.195, 1.267, 10.003], [1.837, 7.234, 1.814], [7.682, 9.811, 5.405], [10.56, 0.678, 3.805], [6.02, 8.561, 9.759], [9.328, 5.216, 3.172], [2.378, 8.67, 6.81], [8.862, 9.126, 10.389], [3.92, 1.527, 6.164], [6.634, 9.904, 0.854], [9.235, 0.634, 6.675], [3.914, 5.395, 1.263]]}}, "structure_relaxed_by_dft": {"cubic_cell_side_angstrom": 11.248, "positions_angstrom": {"Al": [[5.056, 3.767, 6.05], [9.675, 0.091, 0.996], [5.756, 10.954, 3.51], [0.676, 9.794, 2.216], [8.091, 2.23, 2.602]], "N": [[9.364, 0.983, 2.572], [9.608, 1.115, 10.676], [11.196, 10.367, 3.787], [1.382, 6.143, 5.424], [5.903, 8.634, 0.093], [4.057, 5.199, 5.516], [2.081, 8.703, 2.575]], "O": [[10.302, 8.387, 2.438], [7.515, 2.323, 9.27], [11.197, 10.543, 0.89], [8.614, 6.403, 4.051], [1.505, 5.953, 2.78], [0.56, 1.673, 3.526], [10.008, 9.937, 9.599], [8.379, 3.879, 3.033], [10.527, 7.914, 5.004], [2.727, 9.719, 7.942], [4.112, 7.616, 3.993], [8.668, 9.587, 4.148], [6.051, 0.118, 0.314], [1.829, 3.778, 4.295], [5.469, 7.025, 9.231], [3.104, 6.728, 0.936], [2.555, 9.222, 5.304], [6.897, 4.931, 9.799], [9.142, 3.851, 10.67], [2.933, 4.09, 1.007], [2.296, 1.563, 0.321], [2.528, 1.418, 5.325], [5.033, 2.22, 5.199], [0.833, 0.51, 9.595], [5.235, 9.665, 8.783], [6.38, 3.759, 7.15], [0.56, 7.282, 0.777], [7.503, 2.309, 0.719], [7.859, 6.044, 6.552], [6.215, 6.047, 4.477], [8.084, 1.815, 6.741], [5.145, 5.402, 0.232], [2.293, 4.873, 7.637], [4.361, 4.541, 9.166], [8.317, 10.089, 0.388], [8.533, 10.414, 6.618], [0.807, 8.232, 7.064], [10.479, 6.075, 6.874], [9.987, 1.008, 5.294], [10.678, 4.839, 3.941], [3.485, 0.386, 9.518], [3.84, 2.864, 7.204], [9.398, 7.813, 11.178], [9.642, 5.9, 1.726], [4.343, 0.274, 7.044], [10.125, 0.773, 7.972], [2.282, 2.743, 9.281], [8.771, 4.144, 8.053], [6.386, 1.386, 2.7], [4.117, 10.349, 3.542], [3.22, 7.291, 7.015], [9.097, 6.234, 9.07], [4.446, 5.29, 2.779], [3.055, 2.043, 2.771], [7.157, 8.26, 5.625], [6.492, 10.82, 5.053], [4.778, 2.372, 0.779], [7.646, 8.724, 9.323], [6.617, 9.937, 2.428]], "Si": [[0.171, 7.133, 6.074], [8.456, 4.881, 9.67], [2.772, 5.849, 6.402], [7.572, 2.924, 7.747], [3.246, 9.015, 3.823], [6.063, 1.499, 1.078], [1.988, 2.202, 3.99], [10.155, 9.069, 3.948], [10.245, 7.31, 1.196], [8.496, 2.318, 10.592], [3.158, 3.765, 8.419], [4.632, 6.1, 4.176], [4.003, 10.607, 8.365], [10.48, 0.259, 9.476], [1.016, 5.15, 4.083], [3.217, 2.518, 1.238], [9.083, 5.755, 7.497], [5.399, 5.562, 9.902], [7.472, 6.759, 5.135], [2.196, 1.257, 9.981], [1.839, 7.213, 1.801], [7.65, 9.792, 5.388], [10.536, 0.683, 3.783], [6.014, 8.526, 9.718], [9.289, 5.205, 3.172], [2.365, 8.658, 6.805], [8.838, 9.101, 10.355], [3.924, 1.522, 6.138], [6.613, 9.871, 0.847], [9.216, 0.639, 6.65], [3.913, 5.379, 1.258]]}}, "run_times": ["melt and quench on the learned potential PET-MAD-S 1.6 (with VASP's single points, to correct its pressure), 6 runs (97 to 102 atoms): 3,459 to 5,786 s each on 4 vCPUs (AMD EPYC, Intel Xeon).", "r²SCAN+rVV10 relaxation in VASP, 6 runs (97 to 102 atoms): 237 to 842 s each on 16 vCPUs (AMD EPYC, Intel Xeon).", "r²SCAN response to a field in VASP, 4 runs (97 to 102 atoms): 805 to 2,340 s each on 16 vCPUs (AMD EPYC, Intel Xeon).", "r²SCAN+rVV10 force constants in VASP, 4 runs (97 to 102 atoms): 470 to 1,044 s each on 16 vCPUs (AMD EPYC, Intel Xeon).", "r²SCAN+rVV10 elastic constants in VASP, 6 runs (97 to 102 atoms): 633 to 1,808 s each on 16 vCPUs (AMD EPYC, Intel Xeon).", "HSE06 levels in VASP, 4 runs (97 to 102 atoms): 151 to 177 s each on 16 vCPUs (AMD EPYC, Intel Xeon).", "r²SCAN optical spectrum in VASP, 4 runs (97 to 102 atoms): 413 to 809 s each on 16 vCPUs (AMD EPYC, Intel Xeon).", "r²SCAN response to a field in VASP (again, by damped steps, as the Born charges had missed their sum rule), 2 runs (102 atoms): 2,378 to 2,935 s each on 16 vCPUs (AMD EPYC)."]}